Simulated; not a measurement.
{"formula": "CaO", "space_group": "Fm-3m", "property": "relaxed structure and ground state", "method": {"name": "MS2", "program": "VASP 6.6.1", "in_general": "The crystal is relaxed with density functional theory in VASP, a plane-wave PAW code, using MS2, a meta-GGA functional, with spin. DFT starts from a learned potential's guess (PET-MAD or PET-OMat) where that lies near the starting structure, and from the starting structure too where the guess goes far. A few collinear magnetic orders are tried wherever a moment survives, and the relaxation keeps the starting symmetry unless such an order lowers it. All this is at 0 K, for perfectly ordered crystals, without zero-point energy, spin–orbit coupling, a Hubbard U or long-range dispersion forces. VASP gives the energies, forces and stresses, and our own optimiser moves the atoms and the cell, with the stress corrected for the finite cutoff. In our tests, runs on one structure settled in states up to 0.17 eV per atom apart, and volumes were up to 8% too small."}, "values": {"volume_Å3_per_atom": 13.79, "density_g_per_cm3": 3.38, "formation_energy_eV_per_atom": -3.023, "band_gap_eV": 4.02, "least_direct_gap_eV": 4.41, "magnetic_order": "none"}, "structure": {"cell": {"a": 4.796}, "sites": [["Ca", "4a", 0, 0, 0], ["O", "4b", 0.5, 0.5, 0.5]], "relaxed_in": "MS2", "starting_structure": "a measured one from the Crystallography Open Database", "before_relaxation": {"space_group": "Fm-3m", "cell": {"a": 4.811}, "sites": [["Ca", "4a", 0, 0, 0], ["O", "4b", 0.5, 0.5, 0.5]]}}, "measured": ["Measured at 300 K: a = 4.811 Å (Fiquet et al., Physics and Chemistry of Minerals, 1999; COD 9006712). The relaxed volume is 0.9% smaller."], "notes_on_the_results": {"notes": ["Relaxed CaO: space group Fm-3m, 2 atoms in the primitive cell, 13.79 Å³ per atom, 3.38 g/cm³", "Neighbours: Ca has 6 O at 2.40 Å [CaO₆ octahedron]. O has 6 Ca at 2.40 Å. The shortest Ca–Ca distance is 3.39 Å.", "Formation energy: −3.023 eV per atom, from fcc Ca (space group Fm-3m) and O₂ molecules.", "Magnetism: no moments survive from a start with parallel spins.", "Band gap (MS2): 4.02 eV, indirect, from Γ to X. The least direct gap is 4.41 eV, at X."]}, "run_times": {"this_calculation": ["VASP, MS2 single point, 2 runs (2 atoms): 14 s (9×9×9 k-mesh) and 23 s (6×6×6 k-mesh, spin-polarised, light settings) on 4 vCPUs (AMD EPYC).", "The learned potential PET-OMat, finite-difference Hessian to precondition DFT's relaxation (2 atoms): 9 s on 4 vCPUs (AMD EPYC).", "VASP, MS2 relaxation (2 atoms, 6×6×6 k-mesh, 3 steps): 25 s on 4 vCPUs (AMD EPYC).", "VASP, MS2 single point with band energies (2 atoms, 7×7×7 k-mesh, bands at 78 k-points): 31 s on 4 vCPUs (AMD EPYC).", "Together these used 6.8 vCPU-minutes."]}}